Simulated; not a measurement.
{"property": "capture of carriers at a defect's level", "host": "α-Al₂O₃", "formula": "Al2O3", "space_group": "R-3c", "defect": "Ga on a site of Al next to Zr on a site of Al", "symbol": "Ga_Al–Zr_Al", "level": "(-1/-2)", "series": ["Capture at the levels of Ga_Al–Zr_Al in α-Al₂O₃", "Capture at the (-1/-2) level of Ga_Al in α-Al₂O₃, alone and with a neighbouring defect", "Capture at the (-1/-2) level of Zr_Al in α-Al₂O₃, alone and with a neighbouring defect"], "method": "Every value is calculated by DFT, and not measured, in our plane-wave PAW DFT code. Each is under its method's name: the screened hybrid HSE06; DD-r²SCAN, which is r²SCAN with a share of 1/ε∞ = 0.322 of unscreened exact exchange; the middle-range hybrid HISS; or plain r²SCAN, whose gap is too narrow. The cell has 190 sites, on r²SCAN's lattice, with one mean-value k-point and smooth cutoffs centred on 510 eV (HSE06 and HISS) and 540 eV (DD-r²SCAN and r²SCAN). Each charge's start came from a search of many sites, shapes and spins in r²SCAN and HSE06, on an earlier build. HSE06 relaxed those starts. To find two states that a downhill path joins, one charge's structure is then given the other charge and relaxed. Each method relaxed both states at those spins, and followed each along the line through the minima, with closed shells kept unpolarised. Lower electronic states were searched for at both minima's structures, and not at the other points. The points take a looser SCF tolerance than the default, which moved a test's energy by under 0.2 meV. Where the carrier leaves its orbital on the defect, the difference of the two curves is extended as a straight line. Levels have Kumagai and Oba's correction (Phys. Rev. B 89, 195205), and count from that method's own band edges. The ions beyond the cell are added, as a second vibration that a point charge displaces, to the relaxation energies, Huang–Rhys factors, light, barriers and cross-sections. Cross-sections follow Alkauskas, Yan and Van de Walle (Phys. Rev. B 90, 075202), on each method's anharmonic curves. All take HSE06's electron–phonon coupling with the bands within 26 meV of the edge, uncorrected for the cell's charge, and a point charge's Sommerfeld factor at HSE06's harmonic mean mass. That analysis is by our own code. There is no spin–orbit coupling, dispersion term, vibrational entropy or narrowing of the gap by vibrations.", "lab_check": {"result": "This kind missed most of the marks that were set before it was compared with measurements. Only its levels passed. The figures are HSE06's, mostly for Si, Ge and GaN, and no gate oxide or silicon nitride was checked.", "levels": "Passed in HSE06 and DD-r²SCAN, and missed in the other two. 55 of 57 were found, and missed by 0.13 eV on average (10% of the gap), and by up to 0.67. DD-r²SCAN's missed by 0.13, HISS's by 0.18 and r²SCAN's by 0.28. Differences within a host missed by 0.14 eV, which is 90% of their mean size, though those over 0.2 eV had the right sign in 93% of pairs. The only three in oxides (Ga₂O₃ and ZnO) were all about 0.4 eV too shallow (34 to 71% of their depth). HSE06's gaps of GaN and AlN are 8% too narrow, and the other hybrids' 5 to 16% too wide. Oxides' gaps may be further off.", "relaxation_energies": "Missed. 20 were too large by 0.17 eV on average (53% of the measured mean), as an offset and not a factor, and the other hybrids' were larger still. In GaN about 0.07 eV of that comes from how the measured ones are defined. Changes within a host were good to 28%, and those over 0.1 eV had the right sign in 96% of pairs. Ten phonon energies were 37% too low, largely as they leave out the ions beyond the cell.", "light": "Missed. All 16 energies were too low, by 0.45 eV on average (17%; DD-r²SCAN's missed by 12% and HISS's by 11%) and by up to 1.3 in ZnO, though changes over 0.2 eV within a host all had the right sign. Ten widths in GaN were within 11% on average, but their order was unreliable.", "cross_sections": "Missed badly. 30 of 44 got a value. The 16 that release under three times their relaxation energy were off by a median factor of 10, and by up to 10⁵. The other 14 were off by a median factor of about 6,000, and by up to 10¹⁰ or more, nearly all too low, as were all 7 at attractive centres.", "barriers": "Missed. The cross-sections' own had a value for only 11, which missed by 0.02 eV on average, or as much as their size. Of the 16 classical barriers on the curves, 8 were under 0.1 eV, and the rest were 0.12 to 2.3 eV. So a high barrier or a small cross-section here doesn't show that the real capture is slow."}, "known_error": "A random sample, of 69 levels of 25 defects, was repeated in HSE06 in a cell about twice as large, at one k-point. In gaps over 2 eV the levels moved by 0.3% of the gap on average, the relaxation energies by 1.5% of their mean and the barriers by 5% of theirs. In narrower gaps those were 1.3%, 7% and 27%, the last mostly in a few cases. Cross-sections typically moved under twofold, but at worst by over 10⁵ (in Ge). By the later, fuller set of those repeats, about one in nine distances between the minima, and one in seven Huang–Rhys factors, moved by 10% or more. Searching 26 crossings in all coordinates changed their barriers by about 20% of their mean, and lowered 5 by over 0.1 eV. In a small cell, VASP's HSE06 repeated 172 sums of the two relaxation energies to 0.3% of their mean in the wider gaps, and to 0.5% in the narrower. In one more it ended in another electronic state, and was 55% higher. A barrier that rests on an extended curve is rough. Searching 61 defects again, with three times the random moves, found a lower state at 7 of their 183 stable charges (4%).", "definitions": "Q is the mass-weighted distance along the straight line from the higher charge's minimum (x = 0) to the lower's (x = 1). A charge's relaxation energy is its energy at the other's structure above its own minimum. Its phonon energy is from the cell's curvature along Q about that minimum, and its Huang–Rhys factor counts the phonons in its relaxation. A barrier on the curves is the least classical energy at which the two states meet, with the carrier at its band's edge. Tunnelling or a crossing off the line can make a real activation energy far lower, and a repulsive centre's field adds to it. Marcus's is (released − λ)²/4λ, for the mean relaxation energy λ, where the two are within twofold. A capture is inverted if it releases more than the final charge's relaxation energy. Light's energies are vertical ones, between the level and that band's edge. They're given where they lie in the gap and both charges keep the carrier on the defect, and don't show that it glows. A width is at half height, for a Gaussian. It takes one vibration along the line for all those in the cell, and so is narrower than they would give wherever soft and stiff ones both take part. A cross-section is for direct capture by many phonons alone, into one final structure, and is the coefficient over √(3kT/m), with the density-of-states mass. It leaves out capture through excited or hydrogen-like states, other vibrations, Auger capture and light, so a real one can be far larger. The carrier is taken to be in its band, though many oxides trap holes by themselves. A host's atom between the sites, with an empty site beside it, has sometimes just swung aside by about 1 Å, with its bonds whole. A small v is a vacancy.", "notes_with_values_in_HSE06_unless_they_name_another_method": ["Some of these results are doubtful; see the notes after them."], "band_gap_eV": {"HSE06": 8.11, "DD-r²SCAN": 10.15, "HISS": 9.45, "r²SCAN": 7.15}, "level_above_valence_band_eV": {"HSE06": 7.82, "DD-r²SCAN": 8.91, "HISS": 8.51, "r²SCAN": 7.05}, "distance_between_the_minima_u½Å": {"HSE06": 1.57, "DD-r²SCAN": 1.5, "HISS": 1.39, "r²SCAN": 1.78}, "longest_move_of_an_atom_Å": {"HSE06": 0.18, "DD-r²SCAN": 0.16, "HISS": 0.14, "r²SCAN": 0.21}, "part_of_each_relaxation_energy_from_ions_beyond_the_cell_eV": 0.39, "states": [{"charge": -1, "net_spin_μB": 0, "structure_in_HSE06": "One Ga lies on a 6-fold site of Al, with 3 O at 1.92 Å. One Zr lies 0.37 Å from a 6-fold site of Al, with 6 O at 2.05 to 2.18 Å and 1 Ga at 2.52 Å. Those two atoms are 2.52 Å apart.", "relaxation_energy_eV": {"HSE06": 1.13, "DD-r²SCAN": 1.16, "HISS": 1.12, "r²SCAN": 1.22}, "phonon_energy_meV": {"HSE06": 50, "DD-r²SCAN": 54, "HISS": 57, "r²SCAN": 47}, "Huang_Rhys_factor": {"HSE06": 18.0, "DD-r²SCAN": 18.0, "HISS": 16.0, "r²SCAN": 21.0}}, {"charge": -2, "net_spin_μB": 1, "structure_in_HSE06": "One Ga lies on a 6-fold site of Al, with 4 O at 1.94 to 2.50 Å and 1 Zr at 2.51 Å. One Zr lies 0.33 Å from a 6-fold site of Al, with 6 O at 2.10 to 2.22 Å and 1 Ga at 2.51 Å. Those two atoms are 2.51 Å apart.", "relaxation_energy_eV": {"HSE06": 1.03, "DD-r²SCAN": 1.08, "HISS": 1.07, "r²SCAN": 1.03}, "phonon_energy_meV": {"HSE06": 47, "DD-r²SCAN": 51, "HISS": 54, "r²SCAN": 43}, "Huang_Rhys_factor": {"HSE06": 17.0, "DD-r²SCAN": 17.0, "HISS": 16.0, "r²SCAN": 18.0}}], "electron_capture": {"reaction": "Ga_Al–Zr_Al(-1) + e⁻ → Ga_Al–Zr_Al(-2)", "centre": "repulsive", "energy_released_eV": {"HSE06": 0.3, "DD-r²SCAN": 1.24, "HISS": 0.93, "r²SCAN": 0.1}, "barrier_rests_on_an_extended_curve_in": "DD-r²SCAN", "barrier_on_the_curves_eV": {"DD-r²SCAN": 0.01, "HISS": 0.0}, "Marcus's_barrier_eV": {"HSE06": 0.14, "DD-r²SCAN": 0.0, "HISS": 0.01, "r²SCAN": 0.23}, "emitted_light_eV": {"DD-r²SCAN": 0.16}, "absorbed_light_that_frees_the_carrier_eV": {"HSE06": 1.43, "DD-r²SCAN": 2.4, "HISS": 2.05, "r²SCAN": 1.31}, "direct_multiphonon_cross_section_at_300_K_cm²": {"HSE06": 2e-19, "DD-r²SCAN": 1.8e-17, "HISS": 1.4e-17, "r²SCAN": 5.8e-21}, "its_range_among_the_hybrids_in_decades": 2.0, "in_HSE06": {"coupling_eV_per_u½Å": 0.027, "coupling_taken_at": "Ga_Al–Zr_Al(-2)", "Sommerfeld_factor_at_300_K": 0.011, "coefficient_at_300_K_cm³_per_s": 3.8e-12, "cross_section_cm²": {"150 K": 2.2e-20, "450 K": 7.7e-19}, "its_activation_energy_near_300_K_eV": 0.09}}, "hole_capture": {"reaction": "Ga_Al–Zr_Al(-2) + h⁺ → Ga_Al–Zr_Al(-1)", "centre": "attractive", "energy_released_eV": {"HSE06": 7.82, "DD-r²SCAN": 8.91, "HISS": 8.51, "r²SCAN": 7.05}, "barrier_on_the_curves_eV": {"HSE06": "over 2.5", "DD-r²SCAN": "over 2.5", "HISS": "over 2.5", "r²SCAN": "over 2.5"}, "Marcus's_barrier_eV": {"HSE06": "over 2.5", "DD-r²SCAN": "over 2.5", "HISS": "over 2.5", "r²SCAN": "over 2.5"}, "emitted_light_eV": {"HSE06": 6.69, "DD-r²SCAN": 7.75, "HISS": 7.4, "r²SCAN": 5.84}, "its_width_at_0_K_eV": {"HSE06": 0.67, "DD-r²SCAN": 0.68, "HISS": 0.68, "r²SCAN": 0.68}, "absorbed_light_that_frees_the_carrier_eV": {"DD-r²SCAN": 9.99}, "doubts_on_the_cross_section": "In HSE06 the capture releases over three times its relaxation energy, where one vibration gives far too little, and other routes usually take over. An attractive centre often captures much faster through its hydrogen-like states.", "direct_multiphonon_cross_section_at_300_K_cm²": {"HSE06": "under 1e-24", "DD-r²SCAN": "under 1e-24", "HISS": "under 1e-24", "r²SCAN": "under 1e-24"}, "in_HSE06": {"coupling_eV_per_u½Å": 0.023, "coupling_taken_at": "Ga_Al–Zr_Al(-1)", "Sommerfeld_factor_at_300_K": 31.0}}, "agreement_between_methods": {"the_level_lies": {"in the gap's upper half": "HSE06, DD-r²SCAN, HISS and r²SCAN"}, "the_lower_barrier_on_the_curves_is": {"the electron's": "HSE06, DD-r²SCAN, HISS and r²SCAN"}, "the_electron's_capture_is": {"not inverted": "HSE06, HISS and r²SCAN", "inverted": "DD-r²SCAN"}, "the_hole's_capture_is": {"inverted": "HSE06, DD-r²SCAN, HISS and r²SCAN"}, "range_of_λ_among_the_hybrids_as_percent_of_its_mean": 3}, "atoms_in_HSE06": {"orbital_that_takes_the_carrier": "By Löwdin's projections at x = 0.5 and one k-point, which can make like atoms differ, it has 81% on Zr1 (mostly d), and 0% on the half of the atoms that is furthest from the defect.", "bonds_and_near_distances_that_change_most_Å_from_-1_to_-2": ["O6–Zr1 2.045 → 2.125", "O4–Zr1 2.045 → 2.118", "O10–Al2 1.954 → 2.019", "O11–Al1 1.896 → 1.957", "O1–Ga1 1.918 → 1.975", "O5–Zr1 2.045 → 2.102"], "columns": "atom | place at x = 0, in Å from the defect's middle | move to x = 1, in Å | moments at x = 0 and 1, in μB | Bader charges likewise", "nearest_atoms": ["Ga1 | 0.00 0.00 1.26 | 0.02 -0.04 -0.05 | 0.00 0.02 | 1.14 1.01", "Zr1 | 0.00 0.00 -1.26 | -0.04 -0.03 -0.04 | 0.00 0.64 | 2.35 1.96", "O1 | -0.78 1.61 1.94 | 0.01 0.00 0.00 | 0.00 0.00 | -1.63 -1.65", "O2 | 1.79 -0.14 1.94 | 0.03 0.00 0.01 | 0.00 0.00 | -1.63 -1.64", "O3 | -1.01 -1.48 1.94 | -0.02 -0.03 0.04 | 0.00 0.00 | -1.63 -1.66", "O4 | 0.97 -1.61 -0.46 | 0.15 -0.01 -0.08 | 0.00 0.05 | -1.60 -1.66", "O5 | -1.88 -0.04 -0.46 | -0.07 0.09 0.04 | 0.00 0.03 | -1.60 -1.65", "O6 | 0.91 1.65 -0.46 | 0.01 -0.01 0.07 | 0.00 0.03 | -1.60 -1.64", "O7 | -0.77 -1.62 -2.49 | -0.01 -0.03 -0.04 | 0.00 0.03 | -1.66 -1.69", "O8 | 1.79 0.15 -2.49 | 0.03 -0.01 -0.01 | 0.00 0.01 | -1.66 -1.68", "O9 | -1.02 1.48 -2.49 | -0.04 0.04 -0.02 | 0.00 0.02 | -1.66 -1.68", "Al1 | 0.01 -2.89 -1.20 | 0.00 0.07 0.03 | 0.00 0.04 | 2.58 2.58", "Al2 | -2.44 -1.39 0.55 | 0.06 0.04 -0.02 | 0.00 0.03 | 2.59 2.59", "O10 | -3.15 -2.65 1.86 | -0.01 0.00 0.01 | 0.00 0.00 | -1.73 -1.72", "O11 | -0.74 -4.08 -2.47 | 0.01 -0.01 0.01 | 0.00 0.00 | -1.73 -1.73"]}, "curves_in_HSE06": {"columns": "x | Q in u½Å | the cell's energy in eV above its own minimum, of Ga_Al–Zr_Al(-1) | of Ga_Al–Zr_Al(-2). Brackets mark a point that the curve leaves out, as one charge's electrons are changing their state there or before it, and a dash one that wasn't obtained.", "points": ["-1.84 | -2.90 | 2.602 | –", "-1.36 | -2.14 | 1.404 | –", "-0.89 | -1.40 | 0.602 | –", "-0.43 | -0.68 | 0.142 | (1.187)", "0.00 | 0.00 | 0.000 | 0.640", "0.25 | 0.39 | 0.047 | 0.365", "0.50 | 0.79 | 0.186 | 0.164", "0.75 | 1.18 | 0.417 | 0.041", "1.00 | 1.57 | 0.738 | 0.000", "1.46 | 2.30 | 1.561 | 0.143", "1.94 | 3.06 | 2.734 | 0.603", "2.44 | 3.83 | 4.243 | 1.401", "2.95 | 4.65 | 6.155 | 2.599"]}, "host_crystal": {"primitive_cell_Å": ["-4.7596 0.0000 0.0000", "2.3798 -4.1219 0.0000", "-2.3798 1.3740 4.3321"], "supercell_matrix": [[-2, -3, -1], [0, 2, -1], [3, 0, -1]], "nearest_image_Å": 12.7, "means_over_directions_in_r²SCAN": {"optical_permittivity": 3.1, "static_permittivity": 10.1, "mean_longitudinal_optical_phonon_meV": 108}, "masses_of_one_band_and_valley_in_HSE06": {"electron": {"density_of_states": 0.38, "harmonic_mean": 0.38}, "hole": {"density_of_states": 2.1, "harmonic_mean": 0.9}}}, "notes_on_the_results": {"notes_with_values_in_HSE06_unless_they_name_another_method": ["In r²SCAN the carrier changes its orbital on the defect between the minima. The curves keep to one orbital, so barriers beyond that change are less sure."]}, "run_times": ["HSE06 relaxation and search for lower electronic states in our DFT code, 3 runs (190 atoms): 25 to 38 s each on one H100.", "HSE06 in our DFT code: both charges' relaxations, the points of both curves, and the searches for lower electronic states (190 atoms): 226 s on one H100.", "HSE06 relaxation of the perfect supercell, and band edges in the primitive cell, in our DFT code (190 atoms): 22 s on one H200.", "HSE06 electron–phonon couplings with the band edges in our DFT code (190 atoms): 124 s on one H100.", "DD-r²SCAN in our DFT code: both charges' relaxations, the points of both curves, and the searches for lower electronic states (190 atoms): 266 s on one H100.", "DD-r²SCAN relaxation of the perfect supercell, and band edges in the primitive cell, in our DFT code (190 atoms): 14 s on one H200.", "HISS in our DFT code: both charges' relaxations, the points of both curves, and the searches for lower electronic states (190 atoms): 278 s on one H100.", "HISS relaxation of the perfect supercell, and band edges in the primitive cell, in our DFT code (190 atoms): 28 s on one H200.", "r²SCAN in our DFT code: both charges' relaxations, the points of both curves, and the searches for lower electronic states (190 atoms): 1,170 s on 32 vCPUs (Intel Xeon 6975P-C).", "r²SCAN relaxation of the perfect supercell, and band edges in the primitive cell, in our DFT code (190 atoms): 12 s on 32 vCPUs (AMD EPYC)."]}